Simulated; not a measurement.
{"step": "N• + H₂ → N–H + H", "site": "a dangling bond on N, backed by three Ga", "place": "0.8 Å into the GaN from interface 2, the N face, (000-1), of GaN under SiO₂", "stack": "SiO₂ on the polar faces of GaN", "series": ["the step X• + H₂ → X–H + H (X is the site's own atom), at the dangling bonds in a stack of SiO₂ on the polar faces of GaN"], "model": "The clean cell has 266 atoms and is 11.5 × 11.5 Å in the plane. It repeats 12 Å of GaN and 13 Å of amorphous SiO₂, with no vacuum. In the plane the GaN has r²SCAN's lattice constant (a = 3.184 Å). The film is one small, fully bonded network of about 2.3 g/cm³, which stands in for the glass. Interface 1 has 12 Ga–O bonds to the film. Interface 2 has seven N–Si and four N–Ga bonds to the film, with four Ga atoms in the film beside it. Both faces' bonding was chosen by counting electrons, to fill every bond and to offset the crystal's polarisation. The cell has one threefold Ga atom and three threefold O atoms. The cell is one of 48 networks that were annealed by switching bonds under a model of springs, with six H atoms on chosen sorts of site. The learned potential PET-MAD relaxed the lowest, and r²SCAN chose among eight for a low energy, a clean gap, a small field in the channel and a usual density. The cell was aged until 47 anneals and pushes with PET-MAD proposed nothing that r²SCAN put 0.01 eV lower. r²SCAN then relaxed its atoms and its period. A real interface has many local structures, and this is only one.", "method": "Plane-wave PAW DFT in our DFT code, with waves that fade out about a cutoff of 510 eV and end at 561, the one k-point (¼, ¼, ¼) and 0.01 eV of Gaussian smearing. A model of springs sketched routes for this step, with its possible partners and the sides from which they meet. A learned potential followed those, and proposed 3 routes. The meta-GGA r²SCAN took a single point at each one's top, and relaxed the ends of each, with all atoms free in a fixed lattice. It ran a climbing-image nudged elastic band of five inner images on 3 of them, and the one with about the lowest top is given, with a preference for the named bonds and for low ends. The screened hybrid HSE06 then relaxed that route's ends and band again. The values in the double range-separated hybrid HISS and the long-range corrected hybrid LC-ωPBE are single points on HSE06's structures. The values in r²SCAN+rVV10 and the GGA RPBE are single points on r²SCAN's structures. The periodic images of each stage's fitted dipole are removed by this study's own model of layered dielectrics. Every functional's start, top and end were solved with a search for lower electronic states. This is one step at one site of one model, and another mechanism can be lower. The energies have no vibrations, tunnelling or temperature.", "known_errors": "Against 10 measured activation energies of H₂'s reaction with dangling bonds and of the H's loss, with zero-point terms, HSE06 was 0.35 eV off on average (16% of their size). That missed our marks, but beat predicting no change between like cases. The others' mean misses were: HISS 0.36 eV (17%), r²SCAN 0.39 eV (18%). At the Si and Ge of a channel, its barriers counted from H₂ in the gas were on average 0.33 eV too low (21%), and its energies to free an H atom 0.48 eV too high (18%). Some of the measured barriers count from H₂ dissolved in the oxide, which could move that first error by 0.1 eV (6%) either way. Those are all in Si, SiGe, SiC or SiO₂, and no other material's, passivant's or step's energy was checked. In 162 cases drawn at random, a wider search from another seed found a top over 0.1 eV lower in r²SCAN for 11, by up to 1.05 eV (65% of its barrier). In 124 cases, VASP's r²SCAN barrier on the same structures differed by 0.01 eV on average (0.9%). A site alone was relaxed once from the clean stack's structure, with no search for lower forms. ", "notes": ["In HSE06 and r²SCAN the top still has the start's bonds unstretched. They change between other images, where a top of their own wasn't climbed, and could be higher."], "conventions": "The reaction energy is the end's less the start's. Each is this route's own local minimum, with the reactants or the products side by side, and their lowest form can lie well under it. Atoms keep their numbers in the clean stack, but for added ones and the site's own H, which follow those, and z runs across the layers. Each near atom is given in one periodic image, so a bond may cross the cell's edge. An IAO charge is an atom's charge in our DFT code's intrinsic atomic orbitals.", "bonds_in_HSE06": {"broken": ["H267–H268"], "formed": ["N2–H267"]}, "barrier_eV": {"HSE06": 0.65, "HISS": 0.62, "LC-ωPBE": 0.67, "r²SCAN": 0.62, "r²SCAN+rVV10": 0.6, "RPBE": 0.89}, "reverse_barrier_eV": {"HSE06": 1.12, "HISS": 1.1, "LC-ωPBE": 1.23, "r²SCAN": 0.94, "r²SCAN+rVV10": 0.95, "RPBE": 1.07}, "reaction_energy_eV": {"HSE06": -0.46, "HISS": -0.49, "LC-ωPBE": -0.57, "r²SCAN": -0.31, "r²SCAN+rVV10": -0.35, "RPBE": -0.18}, "eV over the neutral dangling bond alone and H₂ in the gas": {"start": {"HSE06": 0.01, "HISS": -0.01, "LC-ωPBE": 0.02, "r²SCAN": -0.03, "r²SCAN+rVV10": -0.12, "RPBE": 0.09}, "top": {"HSE06": 0.66, "HISS": 0.61, "LC-ωPBE": 0.69, "r²SCAN": 0.6, "r²SCAN+rVV10": 0.49, "RPBE": 0.98}, "end": {"HSE06": -0.46, "HISS": -0.5, "LC-ωPBE": -0.55, "r²SCAN": -0.34, "r²SCAN+rVV10": -0.46, "RPBE": -0.09}}, "eV over the neutral passivated site alone and a free H atom": {"start": {"HSE06": 0.48, "HISS": 0.49, "LC-ωPBE": 0.59, "r²SCAN": 0.24, "r²SCAN+rVV10": 0.2, "RPBE": 0.24}, "top": {"HSE06": 1.13, "HISS": 1.11, "LC-ωPBE": 1.25, "r²SCAN": 0.86, "r²SCAN+rVV10": 0.8, "RPBE": 1.13}, "end": {"HSE06": 0.01, "HISS": 0.0, "LC-ωPBE": 0.02, "r²SCAN": -0.07, "r²SCAN+rVV10": -0.15, "RPBE": 0.06}}, "reaction_energy_between_the_separated_parts_eV": {"HSE06": -0.47, "HISS": -0.5, "LC-ωPBE": -0.57, "r²SCAN": -0.27, "r²SCAN+rVV10": -0.31, "RPBE": -0.15}, "agreement_of_the_functionals": {"spread_of_the_barrier": "0.29 eV, or 45% of HSE06's barrier", "all_give_the_reaction_energy_one_sign": true}, "paths": {"HSE06": {"distance_along_it_angstrom": [0.0, 1.87, 4.35, 6.52, 7.99, 9.83, 12.08], "uncorrected_energy_eV": [0.0, 0.08, 0.25, 0.65, -0.11, -0.35, -0.46], "lengths_angstrom": {"N2–H267": [6.0, 5.39, 3.98, 2.59, 1.04, 1.02, 1.02], "H267–H268": [0.74, 0.74, 0.74, 0.74, 1.54, 2.94, 4.78]}}, "r²SCAN": {"distance_along_it_angstrom": [0.0, 1.5, 4.18, 6.37, 7.92, 9.95, 12.11], "uncorrected_energy_eV": [0.0, 0.06, 0.24, 0.62, -0.07, -0.25, -0.31], "lengths_angstrom": {"N2–H267": [6.0, 5.43, 3.98, 2.63, 1.05, 1.02, 1.03], "H267–H268": [0.74, 0.74, 0.74, 0.74, 1.47, 2.97, 4.79]}}}, "hydrogen's_vibrations_in_r²SCAN": {"moving_atoms_with_all_others_held": ["H267", "H268"], "harmonic_modes_per_cm": {"start": [52, 115, 152, 207, 232, 4406], "top": ["201i", 207, 304, 398, 823, 4425], "end": [78, 112, 168, 948, 1031, 3264], "H₂ in the gas": [4437]}, "zero_point_energy_to_add_eV": {"barrier": {"H": 0.062, "D": 0.044}, "top_over_H₂_in_the_gas": {"H": 0.11, "D": 0.08}, "reverse_barrier": {"H": 0.035, "D": 0.024}, "reaction_energy": {"H": 0.027, "D": 0.019}}}, "rates": {"about": "Estimates as (kT/h) exp(−barrier/kT), with any zero-point term above, and with no entropy or tunnelling. They are for atoms that already lie as at that end, so the supply of a reactant isn't in them. A barrier under 0.15 eV has none, nor has a path with no top between its ends, or an end that is held or that lies over a dip. The isotope ratio is from the harmonic partition functions of the modes above. An error of 0.1 eV is a factor of 18 at 125 °C, and of 6 at 400 °C.", "forward at 125 °C": {"log10_per_second": {"HSE06": 3.9, "HISS": 4.3, "LC-ωPBE": 3.7, "r²SCAN": 4.3, "r²SCAN+rVV10": 4.5, "RPBE": 0.9}, "spread_in_decades": 3.6, "rate_over_that_with_D_for_every_moving_H": 1.1}, "forward at 400 °C": {"log10_per_second": {"HSE06": 7.8, "HISS": 8.0, "LC-ωPBE": 7.7, "r²SCAN": 8.0, "r²SCAN+rVV10": 8.2, "RPBE": 6.0}, "spread_in_decades": 2.2, "rate_over_that_with_D_for_every_moving_H": 1.3}, "reverse at 125 °C": {"log10_per_second": {"HSE06": -1.7, "HISS": -1.4, "LC-ωPBE": -3.1, "r²SCAN": 0.6, "r²SCAN+rVV10": 0.5, "RPBE": -1.1}, "spread_in_decades": 3.7, "rate_over_that_with_D_for_every_moving_H": 1.0}, "reverse at 400 °C": {"log10_per_second": {"HSE06": 4.5, "HISS": 4.6, "LC-ωPBE": 3.7, "r²SCAN": 5.8, "r²SCAN+rVV10": 5.8, "RPBE": 4.9}, "spread_in_decades": 2.1, "rate_over_that_with_D_for_every_moving_H": 1.1}}, "electrons_in_HSE06": {"gap of GaN, eV": 3.21, "start": {"iao_charges": {"H267": 0.01, "H268": -0.01, "N2": -0.57}, "hirshfeld_spins": {"N2": 0.76}, "localised orbitals over the valence edge of GaN": [{"eV": 2.16, "spin": "down", "filling": 0.0, "largest_shares": {"N2": 0.69}}]}, "top": {"iao_charges": {"H267": -0.01, "H268": 0.01, "N2": -0.57}, "hirshfeld_spins": {"N2": 0.75}, "localised orbitals over the valence edge of GaN": [{"eV": 2.17, "spin": "down", "filling": 0.0, "largest_shares": {"N2": 0.67}}]}, "end": {"iao_charges": {"H267": 0.33, "H268": 0.01, "N2": -0.83}, "hirshfeld_spins": {"H268": 0.88}, "localised orbitals over the valence edge of GaN": [{"eV": -0.19, "spin": "up", "filling": 1.0, "largest_shares": {"H268": 0.79}}]}}, "ends_in_HSE06": {"start": [{"atom": "H267", "bonds_angstrom": {"H268": 0.744}}, {"atom": "H268", "bonds_angstrom": {"H267": 0.744}}, {"atom": "N2", "bonds_angstrom": {"Ga18": 1.905, "Ga16": 1.912, "Ga28": 1.915}, "bond_angles_degrees": [115.5, 115.9, 117.7]}], "end": [{"atom": "H267", "bonds_angstrom": {"N2": 1.023}}, {"atom": "H268", "bonds_angstrom": {}}, {"atom": "N2", "bonds_angstrom": {"H267": 1.023, "Ga18": 1.922, "Ga16": 1.932, "Ga28": 1.934}, "bond_angles_degrees": [106.7, 107.8, 108.0, 110.4, 111.1, 112.6]}]}, "near_atoms_in_HSE06_angstrom": {"start": {"H268": [-3.45, -0.22, -2.62], "H267": [-2.76, -0.17, -2.9], "O162": [-0.01, 1.65, 0.1], "O167": [-1.23, -2.22, 0.32], "O213": [1.35, -2.38, 0.51], "N2": [-0.87, -0.28, 2.79], "O163": [-2.79, 1.21, 0.11], "Ga161": [-1.58, 2.49, 0.48], "Si205": [-0.03, -3.12, 0.83], "Ga18": [0.92, 0.25, 3.16], "N5": [1.35, 1.98, 2.44], "O252": [-0.7, -2.03, -3.17], "Ga28": [-2.26, 1.01, 3.09], "Ga16": [-1.32, -2.08, 3.24], "N3": [-1.75, 2.74, 2.45], "N1": [0.02, -3.29, 2.58], "O168": [-4.05, -1.17, 0.18], "N9": [-3.04, -2.56, 2.64], "N33": [0.9, 0.23, 5.1], "N43": [-2.21, 0.98, 5.05], "N31": [-1.29, -2.09, 5.16], "Ga47": [-0.87, -0.28, 5.71], "O220": [-3.5, -0.07, -5.98], "O256": [-5.49, 0.94, -4.36], "O230": [-5.28, -1.6, -4.63]}, "top, those over 0.1 Å from the start": {"H268": [0.0, 0.0, 0.0], "H267": [-0.34, -0.6, 0.26], "O162": [-0.01, 1.96, -0.04], "O167": [-1.27, -2.32, 0.28]}, "end, those over 0.1 Å from the start": {"H268": [-2.93, 0.04, -2.73], "H267": [-0.85, -0.34, 1.56], "N2": [-0.86, -0.28, 2.58]}}, "other_routes_in_r²SCAN": ["Its top lies 0.05 eV under the given one's.", "It came to the given one's energies again."], "run_times": ["r²SCAN relaxation in our DFT code (266 atoms): 59 s on 16 vCPUs (AMD EPYC).", "r²SCAN single point with a search for lower states in our DFT code, 5 runs (265 to 267 atoms): 203 to 547 s each on 16 vCPUs (AMD EPYC, Intel Xeon).", "sketches of the reaction's routes from a model of springs: 6 s on 2 vCPUs (AMD EPYC).", "searches for saddles and their ends with a learned potential, and not DFT (267 atoms): 71 s on one shared H100.", "r²SCAN single point in our DFT code, 3 runs (267 atoms): 135 to 171 s each on 16 vCPUs (Intel Xeon).", "r²SCAN relaxation of a reaction's end in our DFT code, 7 runs (265 to 267 atoms): 160 to 594 s each on 16 vCPUs (AMD EPYC, Intel Xeon).", "r²SCAN elastic band in our DFT code, 3 runs (267 atoms): 1,856 to 2,348 s each on 32 vCPUs (Intel Xeon).", "HSE06 relaxation in our DFT code (266 atoms): 371 s on 16 vCPUs (AMD EPYC).", "HSE06 single point with a search for lower states in our DFT code, 5 runs (265 to 267 atoms): 37 to 44 s each on one H200.", "HSE06 relaxation of a reaction's end in our DFT code, 3 runs (265 to 267 atoms): 21 to 42 s each on one H200.", "HSE06 elastic band in our DFT code (267 atoms): 289 s on one H200.", "HISS single point with a search for lower states in our DFT code, 5 runs (265 to 267 atoms): 55 to 94 s each on one H200.", "RPBE single point with a search for lower states in our DFT code, 5 runs (265 to 267 atoms): 154 to 304 s each on 16 vCPUs (AMD EPYC, Intel Xeon).", "r²SCAN+rVV10 single point with a search for lower states in our DFT code, 5 runs (265 to 267 atoms): 204 to 451 s each on 16 vCPUs (AMD EPYC, Intel Xeon).", "LC-ωPBE single point with a search for lower states in our DFT code, 5 runs (265 to 267 atoms): 76 to 99 s each on one H200.", "r²SCAN displacements of hydrogen in our DFT code, 3 runs (267 atoms): 762 to 1,935 s each on 16 vCPUs (Intel Xeon)."]}